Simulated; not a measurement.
{"formula": "AgFeV2O7", "space_group": "P-1", "property": "band gap", "method": {"name": "HSE06, without phonons or spin–orbit coupling", "program": "dft", "known_error": "In our tests on 44 magnetic insulators of 3d metals, HSE06 missed the measured gap, mostly an edge of absorption, by 0.7 eV on average, and was usually too wide."}, "notes": ["Whether the gap is direct is judged in the zone of the magnetic cell, which is twice as large as the crystal's primitive cell and folds its bands.", "Excitations within a partly filled d shell can absorb light far below this gap.", "The remaining notes are on the crystal's structure and ground state.", "r²SCAN+U can choose the wrong magnetic order, or give one to a crystal that really has none."], "values": {"band_gap_eV": 2.71, "gap_type": "direct", "least_direct_gap_eV": 2.71, "sizes_of_the_largest_moments_within_atomic_spheres_μB": {"Fe": 4.02}}, "structure": {"cell": {"a": 5.617, "b": 7.456, "c": 7.65, "alpha": 64.89, "beta": 89.55, "gamma": 78.83}, "sites": [["Ag", "2i", 0.1682, 0.3363, 0.4601], ["Fe", "2i", 0.1756, 0.3182, 0.9756], ["V", "2i", 0.2975, 0.7817, 0.2467], ["V", "2i", 0.3053, 0.7767, 0.7127], ["O", "2i", 0.08, 0.6544, 0.2271], ["O", "2i", 0.1018, 0.635, 0.8605], ["O", "2i", 0.2087, 0.0156, 0.6609], ["O", "2i", 0.2238, 0.0241, 0.0899], ["O", "2i", 0.3215, 0.7516, 0.4894], ["O", "2i", 0.4114, 0.3013, 0.1749], ["O", "2i", 0.4287, 0.329, 0.794]], "relaxed_in": "r²SCAN+U (U = 2.5 eV on Fe and 1 eV on V)", "starting_structure": "a measured one from the Crystallography Open Database"}, "ground_state": {"method": "r²SCAN+U", "program": "dft", "energy_above_hull_meV_per_atom": 0, "band_gap_eV": 1.69, "magnetic_order": "antiferromagnetic"}, "run_times": {"this_property": ["HSE06 single point with band energies (44 atoms, 18 k-points, bands at 3 k-points, spin-polarised): 1.9 min on 32 vCPUs (AMD EPYC)."]}}